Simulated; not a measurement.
{"formula": "YTaAl", "space_group": "P4/nmm", "property": "plasma frequency and Fermi velocity", "method": {"name": "r²SCAN", "program": "The DFT code and BoltzTraP2 26.3.1", "known_error": "In our tests on 28 metals, its plasma frequencies missed the measured ones by 13% in the median and were mostly too high, most of all in the magnets Fe and FeSn, at 1.7 and 2.6 times the measured."}, "notes": ["BoltzTraP2 interpolated the bands from 2352 irreducible k-points. The sums over the Fermi surface are at 300 K, without spin–orbit coupling. The plasma frequency is Drude's, unscreened. All electrons are taken to have one mean free path λ, which isn't calculated. Correlations that make electrons heavier are left out."], "values": {"plasma_frequency_eV": 3.37, "rms_fermi_velocity_1e5_m_per_s": 4.49, "resistivity_times_mean_free_path_1e-16_ohm_m2": 21.3, "lowest_plasma_frequency_eV": 1.38, "highest_plasma_frequency_eV": 4.01, "resistivity_times_mean_free_path_along_best_axis_1e-16_ohm_m2": 15.5, "resistivity_times_mean_free_path_along_worst_axis_1e-16_ohm_m2": 82.2}, "structure": {"origin_choice": 2, "cell": {"a": 4.094, "c": 8.1}, "sites": [["Y", "2c", 0.25, 0.25, 0.3392], ["Ta", "2a", 0.75, 0.25, 0], ["Al", "2c", 0.25, 0.25, 0.7617]], "relaxed_in": "r²SCAN", "starting_structure": "a calculated one from the Alexandria database"}, "ground_state": {"method": "r²SCAN", "program": "dft", "energy_above_hull_meV_per_atom": 88, "magnetic_order": "none"}, "notes_on_the_results": {"notes": ["The plasma frequency is 4.01 eV in the ab plane and 1.38 along c, with a root mean square of 3.37. On their own k-mesh, these sums have 0.49 states per eV and atom at the Fermi level.", "The resistivity times λ is 15.5 × 10⁻¹⁶ Ω m² in the ab plane and 82.2 along c, with a harmonic mean of 21.3."]}, "run_times": {"this_property": ["r²SCAN single point with band energies, 2 runs (6 atoms, 384 k-points): 10 s (bands at 65 k-points) and 11 s (bands at 160 k-points) on 4 vCPUs (AMD EPYC).", "r²SCAN single point with band energies, 7 runs (6 atoms, 384 k-points): from 7 s (bands at 320 k-points) to 18 s (bands at 2,352 k-points) on 16 vCPUs (AMD EPYC), summing to 65 s.", "BoltzTraP2, band interpolation and Boltzmann transport, 5 runs (6 atoms, 5 bands): from 4 s (65 irreducible k-points) to 48 s (2,352 irreducible k-points) on 4 vCPUs (AMD EPYC), summing to 67 s.", "Together these used 23 vCPU-minutes."]}}